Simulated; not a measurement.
{"formula": "YRh4B4", "space_group": "P4_2/nmc", "property": "surface energy and work function", "of": {"face": "(1 0 0)", "termination": "half a plane of Rh, with B at 0.42 Å beneath it as cut"}, "method": {"name": "r²SCAN on a slab", "program": "dft", "known_error": "In our r²SCAN tests, work functions were 0.2 eV too low on average and up to 0.7 (37 faces of 16 crystals), and five elements' mean surface energies within 21% of measurement; compounds' are untested."}, "notes": ["The surface stress is rough: in our test on one face of a metal, it went from 0.8 to 1.9 N/m with the mesh and the thickness.", "The cut leaves half of one plane on each side, and a face that ends in a whole plane can have very different values.", "The cut breaks 22.9 Rh–B (2.19 to 2.23 Å), 17.8 Y–Rh (2.94 to 3.16 Å), 15.2 Rh–Rh (2.64 to 3.08 Å) and 15.2 Y–B (3.02 to 3.13 Å) bonds per nm², for the two new faces together.", "The slab is bare and stoichiometric. A learned potential (PET-OMat) chose its cut and starting positions, from which r²SCAN relaxed it. A reconstruction may have been missed, and no other thickness was tried.", "The remaining notes are on the crystal's structure and ground state.", "A real form can lie above another if it is made at high pressure or temperature. DFT can also misrank two forms, as r²SCAN puts rutile above anatase, and hcp Co above bcc."], "caution": "The crystal's structure or ground state is in some doubt; see the notes after the results.", "structure": {"origin_choice": 2, "cell": {"a": 5.309, "c": 7.416}, "sites": [["Y", "2a", 0.75, 0.25, 0.75], ["Rh", "8g", 0.25, 0.5016, 0.6047], ["B", "8g", 0.25, 0.0799, 0.9003]], "relaxed_in": "r²SCAN", "starting_structure": "a measured one from the Crystallography Open Database", "slab": {"atoms": 72, "thickness_A": 10.6, "surface_cell": {"a": 5.31, "b": 14.83, "gamma": 90.0}}}, "values": {"surface_energy_J_per_m2": 2.29, "work_function_eV": 4.3, "tensile_surface_stress_averaged_over_directions_N_per_m": 1.3, "outer_atoms_move_out_from_slab_middle_A": {"Rh": -0.06}}, "ground_state": {"method": "r²SCAN", "program": "dft", "energy_above_hull_meV_per_atom": 19, "magnetic_order": "none"}, "notes_on_the_results": {"notes": ["Another cut of this face gives 2.28 J/m².", "The remaining notes are on the crystal's structure and ground state.", "Another structure of this formula, one built by analogy with a form of YIr₄B₄, in space group P4_2/n, lies 13 meV per atom below the crystal."]}, "run_times": {"this_property": ["The learned potential PET-OMat, first guess at the structure, which DFT may not use (18 atoms): 10 s on 4 vCPUs (AMD EPYC).", "The learned potential PET-OMat, screening and relaxations of candidate slabs, 4 runs: from 86 s (at most 112 atoms, 1 face) to 4.5 min (at most 112 atoms, 12 faces) on 16 vCPUs (AMD EPYC), summing to 10 min.", "r²SCAN relaxation in a fixed cell, 6 runs (cell with vacuum): from 38 s (36 atoms, 35 k-points, 7 steps) to 74 s (72 atoms, 21 k-points, 6 steps) on 16 vCPUs (AMD EPYC), summing to 5.1 min.", "r²SCAN single point, 11 runs: from 13 s (18 atoms, 1,089 k-points) to 83 s (72 atoms, 44 k-points, cell with vacuum) on 16 vCPUs (AMD EPYC), summing to 8.3 min.", "Together these used 6.3 vCPU-hours.", "These runs were for 6 cuts of its faces together."]}}